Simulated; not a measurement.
{"formula": "Mg2Ga2SeS4", "space_group": "P-3m1", "property": "point defect", "of": {"defect": "Se on S's site", "site": ["S", "2d", "1/3", "2/3", 0.3971]}, "method": {"name": "r²SCAN+rVV10 supercell at one k-point, searched from several starting structures in PBEsol, corrected for its size, and set against HSE06's band edges", "program": "VASP 6.6.1, with our DFT code for the band edges and the permittivity, and pydefect 0.10.1 for the correction", "known_error": "This sort of defect wasn't checked systematically, but donors' levels deeper than 0.1 eV were 0.4 eV from measured ones on average, and anion vacancies' 0.6 eV; formation energies were 0.5 eV off for Schottky and Frenkel pairs, nearly all in halides, and a like calculation of neutral oxygen vacancies was 0.8 eV off."}, "notes": ["Charges from +2 to −2 were calculated, in a supercell of 63 atoms whose images lie 9.9 Å apart. There, at one mean-value k-point, away from Γ, VASP relaxed 17 defect structures with PBEsol, and then, with r²SCAN+rVV10, the best at each charge that the defect held. A relaxation stops, often at its first step in the second functional, once it is predicted to gain under 4 meV more in the first or 8 meV in the second, and that gain is counted. One that runs out of steps may have up to 50 meV left. The size correction (after Kumagai and Oba) uses a static permittivity of 7.3 to 10.8 by axis. Of two sites it is on the one that is lowest at a charge of 0, by 0.39 eV in PBEsol. Its other charges were started only there, and on another site its levels may differ.", "An electron that might trap itself beside it wasn't sought. Only the nearest neighbours are listed, so longer bonds may be left out."], "caution": "Some of these results are doubtful; see the notes after them.", "values": {"host_band_gap_eV": 1.34, "stable_charges": [0], "transition_levels": [], "formation_energy_with_fermi_level_at_valence_band_top_eV": {"0": -0.09}, "formation_energy_with_fermi_level_in_mid_gap_eV": -0.09, "growth_for_these_energies": {"favours_the_defect": "most", "chemical_potentials_from_elements_at_0_K_eV": {"Se": 0.0, "S": -0.18}, "in_equilibrium_with": ["the phases into which the crystal would decompose, in its place", "solid MgS from the Materials Project", "solid MgGa₂S₄ from the Materials Project", "solid Mg₃Ga₄Se₄S₅ from our own calculations"]}}, "structure": {"cell": {"a": 3.734, "c": 15.343}, "sites": [["Mg", "2d", "1/3", "2/3", 0.1056], ["Ga", "2d", "1/3", "2/3", 0.6661], ["Se", "1a", 0, 0, 0], ["S", "2d", "1/3", "2/3", 0.3971], ["S", "2d", "1/3", "2/3", 0.8084]], "relaxed_in": "r²SCAN+rVV10", "starting_structure": "a calculated one, made by putting other elements into a structure from the Materials Project or the Crystallography Open Database and relaxing it with the learned potential PET-OMat"}, "ground_state": {"method": "r²SCAN+rVV10", "program": "our DFT code", "energy_above_hull_meV_per_atom": 42, "magnetic_order": "none"}, "notes_on_the_results": {"notes": ["Aligned by the mean electrostatic potential, HSE06's valence-band top lies 0.27 eV below r²SCAN+rVV10's, and its conduction-band bottom 0.19 eV above r²SCAN+rVV10's, whose gap is 0.88 eV with the supercell's settings. Unless it is said below, a deep level stays put while those edges move, so its depth changes by that edge's shift.", "The defect is neutral at every Fermi level, with no level in the gap.", "At a charge of 0, it has 3 Ga at 2.47 Å, where S had 3 Ga at 2.36 Å.", "These energies put the crystal 42 meV per atom above its competing phases of other formulas, so it is taken as level with them, which narrows the chemical potentials' range or fixes them.", "With the Fermi level at the valence-band top, the formation energy is 4.19 eV at a charge of −2. By these runs that charge is never stable, and in a larger cell the defect may not keep it.", "When neutral it costs about nothing, so it mixes freely with the host.", "The remaining notes are on the crystal's structure and ground state.", "At its size, the gap in r²SCAN+rVV10 is typically 20 to 40% too narrow, by our tests, and can be under half the real one."]}, "run_times": {"this_property": ["Our DFT code, r²SCAN single point (9 atoms, 72 k-points): 4 s on 4 vCPUs (Intel Xeon 6975P-C).", "Our DFT code, r²SCAN single point (9 atoms, 300 k-points): 3 s on 16 vCPUs (AMD EPYC).", "Our DFT code, r²SCAN single point with band energies, 3 runs (9 atoms, 144 k-points): from 10 s (bands at 4 k-points) to 38 s (bands at 95 k-points) on 4 vCPUs, summing to 61 s.", "Our DFT code, HSE06 single point (9 atoms, 98 k-points): 23 s on 16 vCPUs (Intel Xeon).", "Our DFT code, r²SCAN DFPT Γ-point phonons, permittivity and Born charges with their ground state (9 atoms, 144 k-points, 432-point k-mesh for the density and further k-points of its own for the field's response): 3.1 min on 4 vCPUs (Intel Xeon 6975P-C).", "pydefect, finite-size charge corrections, 14 runs: 2 to 3 s each on 4 vCPUs, summing to 29 s.", "Its runs, timed or not, include those on the perfect crystal, and any on an element, but not those behind its hull of competing phases."]}}